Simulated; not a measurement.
{"formula": "Ge4Se3S", "space_group": "Pmn2_1", "property": "refractive index and optical absorption", "method": {"name": "r²SCAN by independent particles, moved to HSE06's gap, without excitons, local fields, phonons or spin–orbit coupling", "program": "dft", "known_error": "In our tests on 54 crystals with direct gaps over 1.2 eV, it missed the refractive index measured below the gap by 3% on average, while Abbe numbers were about a quarter too high, and absorption near the edge was often only half the measured."}, "notes": ["The onsets share the error of HSE06's gap. In our tests on 150 semiconductors to which it gave 1 to 4 eV, HSE06 missed the measured gap by 0.3 eV on average, and was up to about 1 eV too narrow in ionic ones.", "Coordinates of k are in the reciprocal axes of the conventional cell."], "values": {"refractive_index_at_long_wavelengths": 4.49, "electronic_permittivity": 20.1, "refractive_index_at_589_nm": 5.84, "refractive_index_at_589_nm_by_polarisation": {"along a": 7.0, "along b": 5.16, "along c": 5.31}, "birefringence_at_long_wavelengths": 0.887, "birefringence_at_589_nm": 1.841, "abbe_number": null, "onset_of_direct_absorption_at_1_per_μm_eV": 1.22, "onset_above_band_gap_eV": 0.05, "onset_of_direct_absorption_at_10_per_μm_eV": 1.45, "direct_absorption_at_589_nm_per_μm": 54, "efficiency_of_an_ideal_solar_cell_0.5_μm_thick_by_direct_absorption_percent": 31.6}, "structure": {"cell": {"a": 11.241, "b": 5.733, "c": 5.728}, "sites": [["Ge", "2a", 0, 0.2074, 0], ["Ge", "2a", 0, 0.7789, 0.4755], ["Ge", "4b", 0.2488, 0.7232, 0.9951], ["Se", "2a", 0, 0.2253, 0.5438], ["Se", "4b", 0.2499, 0.2703, 0.0458], ["S", "2a", 0, 0.7881, 0.0502]], "relaxed_in": "r²SCAN", "starting_structure": "a calculated one from the Alexandria database"}, "ground_state": {"method": "r²SCAN", "program": "dft", "energy_above_hull_meV_per_atom": 94, "magnetic_order": "none"}, "notes_on_the_results": {"notes": ["Every transition is moved up by 0.18 eV, which makes the least direct gap 1.19 eV, as in HSE06. The band gap in HSE06 is 1.17 eV, and without phonons nothing is absorbed between the two.", "The transition across r²SCAN's least direct gap, at a point near k = (0, 0.5, 0.47), is allowed: its Kane energy 2|p|²/m is 1.15 eV, as a mean over polarisations (1.7 along a, 0.02 along b and 1.7 along c). Several states lie at each end, and the Kane energy is summed over those at one end. Another strong transition lies only 0.11 eV higher, and isn't counted.", "The polarisations' onsets lie close together: their spread, from where one reaches 1 per μm to where all do, is 0.07 eV.", "Up to 8 eV, the mean ε₂, smoothed, has a peak of 33 at 2.3 eV.", "Light of 589 nm lies above the direct gap, so the index there is the real part of a complex one, which we haven't tested and which can change fast with the wavelength. The mean index doesn't rise from 656 nm to 486, where it is 5.85 and 4.57, so it has no Abbe number.", "Sunlight (AM1.5G) offers 41.5 mA/cm² above the band gap of 1.17 eV, of which a film 500 nm thick on a mirror, with no reflection at its front, absorbs 39.3. With only the radiative loss of a perfect absorber with that gap, a film's efficiency would be 31.6%.", "The remaining notes are on the crystal's structure and ground state.", "At its size, the gap in r²SCAN is typically 20 to 40% too narrow, by our tests, and can be under half the real one."]}, "run_times": {"this_property": ["HSE06 single point with band energies (16 atoms, 75 k-points, bands at 5 k-points): 1.9 min on 16 vCPUs (AMD EPYC).", "r²SCAN single point with independent-particle optics, 2 runs (16 atoms, 48 k-points): 37 s (1 k-point for the optics, 24 empty bands) and 13 min (69 empty bands) on 4 vCPUs (AMD EPYC).", "Together these used 83 vCPU-minutes."]}}